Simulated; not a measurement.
{"formula": "Na4Ho3BiO8", "space_group": "R-3m", "property": "Bader charges", "method": {"name": "r²SCAN, with Bader's analysis of the density", "program": "our DFT code", "known_error": "In our tests on ten compounds of lanthanides with 4f in the core, our DFT code's charge on the lanthanide was 0.03 to 0.08 e higher than VASP's, and no other element's differed by more."}, "notes": ["Sites are numbered by element in the order of the structure's list, and are given only where an element's atoms differ by 0.05 e or more.", "A Bader charge is not an oxidation state: in a salt it's usually smaller, and in an alloy it also counts how the atoms share the space.", "Our own script averages the atoms' charges, and gives any maximum of the density on a bond between two like atoms of a non-metal or metalloid to those atoms.", "The values leave out spin–orbit coupling.", "The remaining notes are on the crystal's structure and ground state.", "Ho is calculated as trivalent, with its 4f electrons held in the core, so their moment and levels are left out. Its PAW file is pslibrary's, regenerated with an added f projector that was set by agreement with VASP.", "The gap in r²SCAN is usually too narrow, but the 4f levels that are left out, above all Pr's and Tb's, can really lie inside a wide gap, and make the real one narrower still.", "With spin–orbit coupling a gap in r²SCAN is usually too narrow, so it needn't be nearer the real one than the gap without.", "The ground state's values with spin–orbit coupling are our DFT code's without it, plus the changes that VASP finds in r²SCAN, since our DFT code can't add it with our PAW files that hold 4f electrons in the core."], "caution": "The crystal's structure or ground state is in some doubt; see the notes after the results.", "values": {"mean_charges_e": {"Na": 0.87, "Ho": 2.11, "Bi": 1.77, "O": -1.45}, "charges_of_unlike_sites_e": {"O1": -1.49, "O2": -1.43}, "mean_basin_volumes_Å3": {"Na": 8.5, "Ho": 13.2, "Bi": 17.9, "O": 16.4}}, "structure": {"cell": {"a": 6.827, "c": 16.546}, "sites": [["Na", "3a", 0, 0, 0], ["Na", "9e", 0.5, 0, 0], ["Ho", "9d", 0.5, 0, 0.5], ["Bi", "3b", 0, 0, 0.5], ["O", "6c", 0, 0, 0.2368], ["O", "18h", 0.1602, 0.8398, 0.094]], "relaxed_in": "r²SCAN", "starting_structure": "a calculated one from the Alexandria database"}, "ground_state": {"method": "r²SCAN", "program": "our DFT code", "energy_above_hull_meV_per_atom": 29, "magnetic_order_without_4f_moments": "none"}, "notes_on_the_results": {"notes": ["The remaining notes are on the crystal's structure and ground state.", "The ground state's band edges weren't searched for again with spin–orbit coupling, so its gap with that may be too wide."]}, "run_times": {"this_property": ["Our DFT code, r²SCAN single point with Bader charges (16 atoms, 6×6×6 k-mesh): 13 s on 4 vCPUs (AMD EPYC)."]}}